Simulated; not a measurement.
{"formula": "TaNb2C3", "space_group": "C2/m", "property": "surface energy and work function", "of": {"face": "(1 3 1)", "termination": "TaNb2C3, with TaNb2C3 at 2.24 Å beneath it as cut"}, "method": {"name": "r²SCAN on a slab", "program": "dft", "known_error": "In our r²SCAN tests, work functions were 0.2 eV too low on average and up to 0.7 (37 faces of 16 crystals), and five elements' mean surface energies within 21% of measurement; compounds' are untested."}, "notes": ["The surface stress is rough: in our test on one face of a metal, it went from 0.8 to 1.9 N/m with the mesh and the thickness.", "The cut breaks 20.0 Ta–Nb (3.16 to 3.17 Å), 16.6 Nb–Nb (3.14 to 3.18 Å), 13.3 Nb–C (2.24 to 2.25 Å), 6.7 Ta–C (2.22 Å) and 3.3 Ta–Ta (3.15 to 3.17 Å) bonds per nm², for the two new faces together.", "The slab is bare and stoichiometric. A learned potential (PET-OMat) chose its cut and starting positions, from which r²SCAN relaxed it. A reconstruction may have been missed, and no other thickness was tried.", "The values leave out spin–orbit coupling."], "values": {"surface_energy_J_per_m2": 1.61, "work_function_eV": 3.61, "tensile_surface_stress_averaged_over_directions_N_per_m": 4.2, "outer_atoms_move_out_from_slab_middle_A": {"C": 0.05, "Nb": -0.13, "Ta": -0.14}}, "structure": {"cell": {"a": 5.48, "b": 9.494, "c": 5.483, "beta": 109.47}, "sites": [["Ta", "4g", 0, 0.3339, 0], ["Nb", "2a", 0, 0, 0], ["Nb", "2d", 0, 0.5, 0.5], ["Nb", "4h", 0, 0.1653, 0.5], ["C", "4i", 0.2535, 0, 0.753], ["C", "8j", 0.2498, 0.3318, 0.7531]], "relaxed_in": "r²SCAN", "starting_structure": "a calculated one from the Alexandria database", "slab": {"atoms": 60, "thickness_A": 11.2, "surface_cell": {"a": 7.08, "b": 8.95, "gamma": 71.5}}}, "ground_state": {"method": "r²SCAN", "program": "dft", "energy_above_hull_meV_per_atom": 13, "magnetic_order": "none"}, "notes_on_the_results": {"notes": ["The remaining notes are on the crystal's structure and ground state.", "Another structure of this formula, one from our own calculations in space group P6_3/mcm, lies 7 meV per atom below the crystal."]}, "run_times": {"this_property": ["The learned potential PET-OMat, first guess at the structure, which DFT may not use (12 atoms): 7 s on 4 vCPUs (AMD EPYC).", "The learned potential PET-OMat, screening and relaxations of candidate slabs, 3 runs (at most 112 atoms): from 22 s (1 face) to 2.9 min (17 faces) on 16 vCPUs, summing to 4.0 min.", "r²SCAN relaxation in a fixed cell, 2 runs (cell with vacuum): 73 s (48 atoms, 28 k-points, 5 steps) and 1.7 min (60 atoms, 24 k-points, 8 steps) on 16 vCPUs (Intel Xeon).", "r²SCAN single point, 3 runs: from 77 s (24 atoms, 780 k-points) to 91 s (60 atoms, 54 k-points, cell with vacuum) on 16 vCPUs (Intel Xeon), summing to 4.1 min.", "r²SCAN single point (12 atoms, 1,566 k-points): 52 s on 16 vCPUs (AMD EPYC).", "r²SCAN single point (60 atoms, 56 k-points, cell with vacuum): 5 s on one H100 GPU.", "r²SCAN single point (12 atoms, 1,624 k-points): 1.8 min on 4 vCPUs (Intel Xeon 6975P-C).", "r²SCAN relaxation in a fixed cell (60 atoms, 30 k-points, cell with vacuum, 7 steps): 2.6 min on 16 vCPUs (Intel Xeon).", "Together these used 4.0 vCPU-hours and 5 s of an H100.", "These runs were for 3 cuts of its faces together."]}}